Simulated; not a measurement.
{"material": "amorphous Sr₀.₉Lu₀.₁O₁.₀₅ on 4H-SiC", "family": "amorphous insulators on GaN and silicon carbide", "design": {"channel": "4H-SiC", "host": "Sr", "guest": "Lu", "share": 0.1, "nitrogen": 0}, "what": "one periodic stack of partly crystallised Sr₀.₉Lu₀.₁O₁.₀₅ and 4H-SiC(0001), with two interfaces", "formula": "Lu4Sr40C120H24O58Si120", "method": "Quenched from the melt with the learned potential PET-MAD, and partly relaxed in r²SCAN with the channel's inner planes held. The barriers use this stack's line-up, HSE06 edges for the channel, and dielectric-dependent PBE0 edges for the vibrating glass. The channel is two mirrored halves, whose backs are capped with hydrogen and face each other across a gap.", "check_against_measurements": {"summary": "Barriers for holes were compared with 18 photoemission values from three groups, mostly of simple oxides on GaN. A change of insulator within one group's values was 0.63 eV off, against 1.03 eV for predicting no change, but among the metal oxides alone it was hardly better than predicting no change. Barriers for electrons failed the same check (1.6 eV off, no better than no change), and oxynitrides, the interface's own dipole and the other properties are unchecked.", "properties": {"barrier for holes": {"bar": "missed, with an error in a change of 0.63 eV, where 0.5 was allowed and predicting no change gives 1.03", "least_change_taken_as_resolved": "0.65 eV"}}, "failed": {"barrier for electrons": "an error in a change of 1.63 eV, against a bar of 0.50 and 1.60 for predicting no change"}}, "known_limit": "Against 12 measured cases on GaN and SiC, ten of this method's conduction edges were within about 0.8 eV, as often high as low. MgO's was about 3 eV too low, and that of an oxide of Al and Ti 1.5 eV too high. So a change in the barrier for electrons between insulators was no better than predicting none.", "caveats": ["By our own rule, a cell is partly crystallised if its cations' strongest Bragg peak is over half a perfect crystal's. Glassy ones have 0.15 to 0.4 of it, and some lie between.", "The hybrid's gaps of these glasses can miss those of real films by about 2 eV either way. Silica's is 9.9 eV against a measured 8.9 (Afanas'ev and Stesmans, 2000), and MgO's barriers on GaN are 2.3 eV for holes and 0.1 for electrons, against a measured 1.2 and 2.8 (Supardan and colleagues, 2019)."], "quench_ps": 13.8, "partly_crystallised": true, "strongest_bragg_peak_of_the_cations": 0.635, "barriers_ev": {"electrons": -0.537, "holes": 1.754}, "r2scan_gap_at_one_k_point_ev": 1.409, "largest_force_left_ev_angstrom": 0.162, "structure_from_learned_potential": {"lattice_angstrom": [[9.228, 5.328, 0.0], [-9.228, 5.328, 0.0], [0.0, 0.0, 51.563]], "sites_fractional": [["Si", 0.0003, 0.5086, 0.5332], ["Si", 0.1658, 0.8358, 0.5225], ["Si", 0.0017, 0.0042, 0.5318], ["Si", 0.1698, 0.3389, 0.5321], ["Si", 0.3383, 0.6706, 0.5318], ["Si", 0.3307, 0.1658, 0.5329], ["Si", 0.5003, 0.4989, 0.5331], ["Si", 0.6663, 0.8343, 0.5324], ["Si", 0.502, 0.003, 0.5317], ["Si", 0.6681, 0.3345, 0.5338], ["Si", 0.8307, 0.6696, 0.5327], ["Si", 0.8327, 0.1684, 0.5318], ["C", 0.1693, 0.6689, 0.5192], ["C", 0.3344, 0.0027, 0.5187], ["C", 0.1675, 0.1695, 0.5196], ["C", 0.3362, 0.5037, 0.5195], ["C", 0.5018, 0.8366, 0.5193], ["C", 0.4993, 0.3319, 0.5206], ["C", 0.6653, 0.6674, 0.5197], ["C", 0.8337, 0.0006, 0.5196], ["C", 0.6665, 0.169, 0.5194], ["C", 0.833, 0.5037, 0.5203], ["C", 0.9979, 0.835, 0.5189], ["C", 0.0011, 0.3396, 0.5203], ["Si", 0.167, 0.6655, 0.4819], ["Si", 0.3347, 0.0017, 0.4818], ["Si", 0.1669, 0.1679, 0.483], ["Si", 0.3344, 0.5007, 0.483], ["Si", 0.5011, 0.8339, 0.4828], ["Si", 0.4999, 0.3334, 0.4836], ["Si", 0.6658, 0.6662, 0.4832], ["Si", 0.8331, 0.0002, 0.483], ["Si", 0.6669, 0.1674, 0.483], ["Si", 0.8324, 0.4997, 0.4834], ["Si", 0.9983, 0.8334, 0.4818], ["Si", 0.9998, 0.3344, 0.4834], ["C", 0.1667, 0.5, 0.4705], ["C", 0.3333, 0.8333, 0.4705], ["C", 0.1667, 1.0, 0.4705], ["C", 0.3333, 0.3333, 0.4705], ["C", 0.5, 0.6667, 0.4705], ["C", 0.5, 0.1667, 0.4705], ["C", 0.6667, 0.5, 0.4705], ["C", 0.8333, 0.8333, 0.4705], ["C", 0.6667, 1.0, 0.4705], ["C", 0.8333, 0.3333, 0.4705], ["C", 0.0, 0.6667, 0.4705], ["C", 0.0, 0.1667, 0.4705], ["Si", 0.1667, 0.5, 0.4338], ["Si", 0.3333, 0.8333, 0.4338], ["Si", 0.1667, 1.0, 0.4338], ["Si", 0.3333, 0.3333, 0.4338], ["Si", 0.5, 0.6667, 0.4338], ["Si", 0.5, 0.1667, 0.4338], ["Si", 0.6667, 0.5, 0.4338], ["Si", 0.8333, 0.8333, 0.4338], ["Si", 0.6667, 1.0, 0.4338], ["Si", 0.8333, 0.3333, 0.4338], ["Si", 0.0, 0.6667, 0.4338], ["Si", 0.0, 0.1667, 0.4338], ["C", 0.1667, 0.6667, 0.4216], ["C", 0.3333, 0.0, 0.4216], ["C", 0.1667, 0.1667, 0.4216], ["C", 0.3333, 0.5, 0.4216], ["C", 0.5, 0.8333, 0.4216], ["C", 0.5, 0.3333, 0.4216], ["C", 0.6667, 0.6667, 0.4216], ["C", 0.8333, 0.0, 0.4216], ["C", 0.6667, 0.1667, 0.4216], ["C", 0.8333, 0.5, 0.4216], ["C", 0.0, 0.8333, 0.4216], ["C", 0.0, 0.3333, 0.4216], ["Si", 0.1667, 0.6667, 0.385], ["Si", 0.3333, 0.0, 0.385], ["Si", 0.1667, 0.1667, 0.385], ["Si", 0.3333, 0.5, 0.385], ["Si", 0.5, 0.8333, 0.385], ["Si", 0.5, 0.3333, 0.385], ["Si", 0.6667, 0.6667, 0.385], ["Si", 0.8333, 0.0, 0.385], ["Si", 0.6667, 0.1667, 0.385], ["Si", 0.8333, 0.5, 0.385], ["Si", 0.0, 0.8333, 0.385], ["Si", 0.0, 0.3333, 0.385], ["C", 1.0, 0.5, 0.3729], ["C", 0.1667, 0.8333, 0.3729], ["C", 0.0, 0.0, 0.3729], ["C", 0.1667, 0.3333, 0.3729], ["C", 0.3333, 0.6667, 0.3729], ["C", 0.3333, 0.1667, 0.3729], ["C", 0.5, 0.5, 0.3729], ["C", 0.6667, 0.8333, 0.3729], ["C", 0.5, 1.0, 0.3729], ["C", 0.6667, 0.3333, 0.3729], ["C", 0.8333, 0.6667, 0.3729], ["C", 0.8333, 0.1667, 0.3729], ["Si", 1.0, 0.5, 0.3361], ["Si", 0.1667, 0.8333, 0.3361], ["Si", 0.0, 0.0, 0.3361], ["Si", 0.1667, 0.3333, 0.3361], ["Si", 0.3333, 0.6667, 0.3361], ["Si", 0.3333, 0.1667, 0.3361], ["Si", 0.5, 0.5, 0.3361], ["Si", 0.6667, 0.8333, 0.3361], ["Si", 0.5, 1.0, 0.3361], ["Si", 0.6667, 0.3333, 0.3361], ["Si", 0.8333, 0.6667, 0.3361], ["Si", 0.8333, 0.1667, 0.3361], ["C", 0.1667, 0.6667, 0.3239], ["C", 0.3333, 0.0, 0.3239], ["C", 0.1667, 0.1667, 0.3239], ["C", 0.3333, 0.5, 0.3239], ["C", 0.5, 0.8333, 0.3239], ["C", 0.5, 0.3333, 0.3239], ["C", 0.6667, 0.6667, 0.3239], ["C", 0.8333, 0.0, 0.3239], ["C", 0.6667, 0.1667, 0.3239], ["C", 0.8333, 0.5, 0.3239], ["C", 0.0, 0.8333, 0.3239], ["C", 0.0, 0.3333, 0.3239], ["H", 0.1667, 0.6667, 0.3032], ["H", 0.3333, 0.0, 0.3032], ["H", 0.1667, 0.1667, 0.3032], ["H", 0.3333, 0.5, 0.3032], ["H", 0.5, 0.8333, 0.3032], ["H", 0.5, 0.3333, 0.3032], ["H", 0.6667, 0.6667, 0.3032], ["H", 0.8333, 0.0, 0.3032], ["H", 0.6667, 0.1667, 0.3032], ["H", 0.8333, 0.5, 0.3032], ["H", 0.0, 0.8333, 0.3032], ["H", 0.0, 0.3333, 0.3032], ["Si", 0.0035, 0.5011, 0.0086], ["Si", 0.1617, 0.8241, 0.9991], ["Si", 0.0011, 0.0017, 0.9976], ["Si", 0.1676, 0.3336, 0.9977], ["Si", 0.3339, 0.6633, 0.9993], ["Si", 0.3355, 0.1675, 0.9978], ["Si", 0.504, 0.502, 0.9991], ["Si", 0.668, 0.837, 0.996], ["Si", 0.4965, 0.9984, 0.9977], ["Si", 0.6705, 0.3399, 0.9992], ["Si", 0.8357, 0.6725, 0.0081], ["Si", 0.8278, 0.1675, 0.9977], ["C", 0.1698, 0.6664, 0.0137], ["C", 0.329, 0.9961, 0.0109], ["C", 0.1674, 0.1675, 0.011], ["C", 0.3344, 0.4979, 0.0117], ["C", 0.501, 0.8332, 0.0109], ["C", 0.5025, 0.3348, 0.0117], ["C", 0.6681, 0.6707, 0.0121], ["C", 0.8337, 0.0023, 0.0104], ["C", 0.6642, 0.1688, 0.0113], ["C", 0.8365, 0.504, 0.0135], ["C", 0.0029, 0.8372, 0.0127], ["C", 0.9989, 0.3315, 0.0118], ["Si", 0.1688, 0.6679, 0.05], ["Si", 0.3329, 0.9997, 0.0478], ["Si", 0.1672, 0.1673, 0.0478], ["Si", 0.3336, 0.4989, 0.0482], ["Si", 0.501, 0.8339, 0.0477], ["Si", 0.4993, 0.3324, 0.0482], ["Si", 0.6659, 0.6681, 0.0493], ["Si", 0.8327, 0.0004, 0.0475], ["Si", 0.665, 0.1658, 0.048], ["Si", 0.8328, 0.4997, 0.0506], ["Si", 0.0016, 0.8359, 0.0495], ["Si", 0.0001, 0.3316, 0.0492], ["C", 0.1667, 0.5, 0.0609], ["C", 0.3333, 0.8333, 0.0609], ["C", 0.1667, 1.0, 0.0609], ["C", 0.3333, 0.3333, 0.0609], ["C", 0.5, 0.6667, 0.0609], ["C", 0.5, 0.1667, 0.0609], ["C", 0.6667, 0.5, 0.0609], ["C", 0.8333, 0.8333, 0.0609], ["C", 0.6667, 1.0, 0.0609], ["C", 0.8333, 0.3333, 0.0609], ["C", 0.0, 0.6667, 0.0609], ["C", 0.0, 0.1667, 0.0609], ["Si", 0.1667, 0.5, 0.0977], ["Si", 0.3333, 0.8333, 0.0977], ["Si", 0.1667, 1.0, 0.0977], ["Si", 0.3333, 0.3333, 0.0977], ["Si", 0.5, 0.6667, 0.0977], ["Si", 0.5, 0.1667, 0.0977], ["Si", 0.6667, 0.5, 0.0977], ["Si", 0.8333, 0.8333, 0.0977], ["Si", 0.6667, 1.0, 0.0977], ["Si", 0.8333, 0.3333, 0.0977], ["Si", 0.0, 0.6667, 0.0977], ["Si", 0.0, 0.1667, 0.0977], ["C", 0.1667, 0.6667, 0.1099], ["C", 0.3333, 0.0, 0.1099], ["C", 0.1667, 0.1667, 0.1099], ["C", 0.3333, 0.5, 0.1099], ["C", 0.5, 0.8333, 0.1099], ["C", 0.5, 0.3333, 0.1099], ["C", 0.6667, 0.6667, 0.1099], ["C", 0.8333, 0.0, 0.1099], ["C", 0.6667, 0.1667, 0.1099], ["C", 0.8333, 0.5, 0.1099], ["C", 0.0, 0.8333, 0.1099], ["C", 0.0, 0.3333, 0.1099], ["Si", 0.1667, 0.6667, 0.1465], ["Si", 0.3333, 0.0, 0.1465], ["Si", 0.1667, 0.1667, 0.1465], ["Si", 0.3333, 0.5, 0.1465], ["Si", 0.5, 0.8333, 0.1465], ["Si", 0.5, 0.3333, 0.1465], ["Si", 0.6667, 0.6667, 0.1465], ["Si", 0.8333, 0.0, 0.1465], ["Si", 0.6667, 0.1667, 0.1465], ["Si", 0.8333, 0.5, 0.1465], ["Si", 0.0, 0.8333, 0.1465], ["Si", 0.0, 0.3333, 0.1465], ["C", 1.0, 0.5, 0.1586], ["C", 0.1667, 0.8333, 0.1586], ["C", 0.0, 0.0, 0.1586], ["C", 0.1667, 0.3333, 0.1586], ["C", 0.3333, 0.6667, 0.1586], ["C", 0.3333, 0.1667, 0.1586], ["C", 0.5, 0.5, 0.1586], ["C", 0.6667, 0.8333, 0.1586], ["C", 0.5, 1.0, 0.1586], ["C", 0.6667, 0.3333, 0.1586], ["C", 0.8333, 0.6667, 0.1586], ["C", 0.8333, 0.1667, 0.1586], ["Si", 1.0, 0.5, 0.1953], ["Si", 0.1667, 0.8333, 0.1953], ["Si", 0.0, 0.0, 0.1953], ["Si", 0.1667, 0.3333, 0.1953], ["Si", 0.3333, 0.6667, 0.1953], ["Si", 0.3333, 0.1667, 0.1953], ["Si", 0.5, 0.5, 0.1953], ["Si", 0.6667, 0.8333, 0.1953], ["Si", 0.5, 1.0, 0.1953], ["Si", 0.6667, 0.3333, 0.1953], ["Si", 0.8333, 0.6667, 0.1953], ["Si", 0.8333, 0.1667, 0.1953], ["C", 0.1667, 0.6667, 0.2076], ["C", 0.3333, 0.0, 0.2076], ["C", 0.1667, 0.1667, 0.2076], ["C", 0.3333, 0.5, 0.2076], ["C", 0.5, 0.8333, 0.2076], ["C", 0.5, 0.3333, 0.2076], ["C", 0.6667, 0.6667, 0.2076], ["C", 0.8333, 0.0, 0.2076], ["C", 0.6667, 0.1667, 0.2076], ["C", 0.8333, 0.5, 0.2076], ["C", 0.0, 0.8333, 0.2076], ["C", 0.0, 0.3333, 0.2076], ["H", 0.1667, 0.6667, 0.2283], ["H", 0.3333, 0.0, 0.2283], ["H", 0.1667, 0.1667, 0.2283], ["H", 0.3333, 0.5, 0.2283], ["H", 0.5, 0.8333, 0.2283], ["H", 0.5, 0.3333, 0.2283], ["H", 0.6667, 0.6667, 0.2283], ["H", 0.8333, 0.0, 0.2283], ["H", 0.6667, 0.1667, 0.2283], ["H", 0.8333, 0.5, 0.2283], ["H", 0.0, 0.8333, 0.2283], ["H", 0.0, 0.3333, 0.2283], ["Sr", 0.64, 0.2009, 0.9384], ["O", 0.5278, 0.5204, 0.9686], ["O", 0.3081, 0.1933, 0.63], ["O", 0.6589, 0.8296, 0.5643], ["Sr", 0.3497, 0.4051, 0.8181], ["O", 0.9704, 0.6508, 0.9164], ["Sr", 0.748, 0.5936, 0.9429], ["Sr", 0.2049, 0.9545, 0.6455], ["O", 0.9479, 0.7802, 0.618], ["O", 0.4095, 0.9506, 0.618], ["Sr", 0.8253, 0.455, 0.8874], ["O", 0.4869, 0.0003, 0.5629], ["O", 0.912, 0.0761, 0.6112], ["Sr", 0.0765, 0.5268, 0.9436], ["Sr", 0.341, 0.6107, 0.709], ["O", 0.3623, 0.3961, 0.7236], ["O", 0.0298, 0.7601, 0.7871], ["Sr", 0.8244, 0.5285, 0.5963], ["O", 0.5952, 0.666, 0.8173], ["O", 0.3549, 0.9586, 0.9055], ["O", 0.066, 0.525, 0.7287], ["Sr", 0.7671, 0.8964, 0.7088], ["O", 0.2361, 0.201, 0.7807], ["O", 0.2966, 0.5561, 0.7827], ["Sr", 0.1614, 0.3467, 0.7564], ["O", 0.8774, 0.3573, 0.6275], ["O", 0.6749, 0.3369, 0.5651], ["O", 0.1789, 0.3452, 0.5632], ["Sr", 0.1257, 0.6056, 0.8177], ["O", 0.2374, 0.9984, 0.6909], ["Sr", 0.3839, 0.1835, 0.8853], ["O", 0.2694, 0.7238, 0.6751], ["O", 0.4922, 0.9981, 0.9665], ["O", 0.3313, 0.0068, 0.7506], ["O", 0.3402, 0.6812, 0.5635], ["Lu", 0.468, 0.6332, 0.5893], ["O", 0.0596, 0.2966, 0.6715], ["O", 0.596, 0.3799, 0.9123], ["O", 0.8373, 0.6922, 0.5637], ["Sr", 0.8909, 0.287, 0.7099], ["Sr", 0.1671, 0.1766, 0.6965], ["Sr", 0.7066, 0.3346, 0.6591], ["Sr", 0.4927, 0.8236, 0.6499], ["O", 0.3464, 0.2096, 0.8414], ["Sr", 0.2612, 0.0236, 0.8111], ["Sr", 0.0648, 0.7369, 0.699], ["O", 0.3077, 0.6483, 0.9688], ["O", 0.3413, 0.8452, 0.8158], ["Lu", 0.776, 0.7068, 0.6496], ["O", 0.9066, 0.9349, 0.6673], ["O", 0.8744, 0.7502, 0.7284], ["O", 0.4998, 0.4974, 0.5647], ["Sr", 0.0805, 0.9665, 0.7547], ["O", 0.3193, 0.1398, 0.564], ["O", 0.646, 0.2924, 0.7115], ["O", 0.7014, 0.0681, 0.6719], ["O", 0.8275, 0.1628, 0.5628], ["Sr", 0.163, 0.1744, 0.5932], ["O", 0.6563, 0.4953, 0.7728], ["Sr", 0.1871, 0.9648, 0.9389], ["O", 0.6366, 0.4737, 0.6303], ["Sr", 0.4532, 0.8024, 0.9373], ["Sr", 0.9964, 0.3439, 0.5889], ["O", 0.0047, 0.9942, 0.563], ["Sr", 0.1123, 0.5137, 0.6489], ["O", 0.5839, 0.6572, 0.6763], ["Sr", 0.4917, 0.2148, 0.5979], ["Sr", 0.4131, 0.4331, 0.6472], ["O", 0.0145, 0.5402, 0.5644], ["Sr", 0.6541, 0.5275, 0.7086], ["O", 0.2567, 0.5326, 0.8461], ["Lu", 0.8932, 0.1107, 0.6514], ["Sr", 0.9692, 0.1426, 0.9366], ["Sr", 0.3594, 0.368, 0.9389], ["Sr", 0.8936, 0.578, 0.7555], ["O", 0.6652, 0.8282, 0.965], ["O", 0.3432, 0.1741, 0.9666], ["O", 0.1534, 0.3332, 0.9665], ["Sr", 0.1728, 0.7342, 0.8863], ["O", 0.3139, 0.5466, 0.6207], ["Sr", 0.4704, 0.7578, 0.8398], ["O", 0.1271, 0.7791, 0.9692], ["O", 0.9228, 0.3178, 0.9094], ["Sr", 0.4576, 0.0241, 0.7095], ["Lu", 0.8472, 0.859, 0.5911], ["Sr", 0.3272, 0.7978, 0.7683], ["O", 0.7089, 0.3841, 0.9691], ["O", 0.5145, 0.8086, 0.7348], ["Sr", 0.5524, 0.6554, 0.771], ["O", 0.0048, 0.987, 0.9667], ["O", 0.1889, 0.1957, 0.9086], ["Sr", 0.658, 0.0162, 0.5939], ["O", 0.2619, 0.5979, 0.9105], ["O", 0.9463, 0.5906, 0.8479], ["O", 0.8276, 0.1844, 0.9669], ["Sr", 0.2557, 0.8343, 0.5817], ["Sr", 0.457, 0.2722, 0.7539], ["Sr", 0.8, 0.6315, 0.8159], ["O", 0.848, 0.5884, 0.6738], ["O", 0.646, 0.7755, 0.6162], ["O", 0.9797, 0.1279, 0.7283], ["Sr", 0.1496, 0.3821, 0.8848]]}, "structure_after_r2scan": {"lattice_angstrom": [[9.228, 5.328, 0.0], [-9.228, 5.328, 0.0], [0.0, 0.0, 51.563]], "sites_fractional": [["Si", 0.9992, 0.5053, 0.533], ["Si", 0.1648, 0.8341, 0.522], ["Si", 0.0, 0.0014, 0.5318], ["Si", 0.1698, 0.3362, 0.5322], ["Si", 0.3383, 0.6675, 0.5314], ["Si", 0.329, 0.1636, 0.5324], ["Si", 0.5004, 0.4955, 0.5327], ["Si", 0.6655, 0.8309, 0.5321], ["Si", 0.4999, 0.9998, 0.5318], ["Si", 0.6665, 0.3312, 0.5334], ["Si", 0.8305, 0.6662, 0.5323], ["Si", 0.8296, 0.1638, 0.5318], ["C", 0.1687, 0.6673, 0.5193], ["C", 0.3334, 0.0005, 0.5186], ["C", 0.1658, 0.1671, 0.5195], ["C", 0.3357, 0.501, 0.5194], ["C", 0.5013, 0.8343, 0.5194], ["C", 0.4985, 0.3292, 0.5202], ["C", 0.6651, 0.6647, 0.5196], ["C", 0.8325, 0.9979, 0.5196], ["C", 0.6649, 0.1659, 0.5194], ["C", 0.8322, 0.5006, 0.5202], ["C", 0.9972, 0.8329, 0.5188], ["C", 0.9998, 0.336, 0.5207], ["Si", 0.167, 0.6655, 0.4818], ["Si", 0.3346, 0.0014, 0.4817], ["Si", 0.1665, 0.1674, 0.4831], ["Si", 0.3345, 0.5002, 0.483], ["Si", 0.5013, 0.8336, 0.4829], ["Si", 0.4997, 0.3328, 0.4835], ["Si", 0.6658, 0.6656, 0.4832], ["Si", 0.833, 0.9998, 0.4831], ["Si", 0.6665, 0.1666, 0.4831], ["Si", 0.8321, 0.499, 0.4834], ["Si", 0.9982, 0.8332, 0.4817], ["Si", 0.9992, 0.3335, 0.4836], ["C", 0.1667, 0.5, 0.4705], ["C", 0.3333, 0.8333, 0.4705], ["C", 0.1667, 1.0, 0.4705], ["C", 0.3333, 0.3333, 0.4705], ["C", 0.5, 0.6667, 0.4705], ["C", 0.5, 0.1667, 0.4705], ["C", 0.6667, 0.5, 0.4705], ["C", 0.8333, 0.8333, 0.4705], ["C", 0.6667, 1.0, 0.4705], ["C", 0.8333, 0.3333, 0.4705], ["C", 0.0, 0.6667, 0.4705], ["C", 0.0, 0.1667, 0.4705], ["Si", 0.1667, 0.5, 0.4338], ["Si", 0.3333, 0.8333, 0.4338], ["Si", 0.1667, 1.0, 0.4338], ["Si", 0.3333, 0.3333, 0.4338], ["Si", 0.5, 0.6667, 0.4338], ["Si", 0.5, 0.1667, 0.4338], ["Si", 0.6667, 0.5, 0.4338], ["Si", 0.8333, 0.8333, 0.4338], ["Si", 0.6667, 1.0, 0.4338], ["Si", 0.8333, 0.3333, 0.4338], ["Si", 0.0, 0.6667, 0.4338], ["Si", 0.0, 0.1667, 0.4338], ["C", 0.1667, 0.6667, 0.4216], ["C", 0.3333, 0.0, 0.4216], ["C", 0.1667, 0.1667, 0.4216], ["C", 0.3333, 0.5, 0.4216], ["C", 0.5, 0.8333, 0.4216], ["C", 0.5, 0.3333, 0.4216], ["C", 0.6667, 0.6667, 0.4216], ["C", 0.8333, 0.0, 0.4216], ["C", 0.6667, 0.1667, 0.4216], ["C", 0.8333, 0.5, 0.4216], ["C", 0.0, 0.8333, 0.4216], ["C", 0.0, 0.3333, 0.4216], ["Si", 0.1667, 0.6667, 0.385], ["Si", 0.3333, 0.0, 0.385], ["Si", 0.1667, 0.1667, 0.385], ["Si", 0.3333, 0.5, 0.385], ["Si", 0.5, 0.8333, 0.385], ["Si", 0.5, 0.3333, 0.385], ["Si", 0.6667, 0.6667, 0.385], ["Si", 0.8333, 0.0, 0.385], ["Si", 0.6667, 0.1667, 0.385], ["Si", 0.8333, 0.5, 0.385], ["Si", 0.0, 0.8333, 0.385], ["Si", 0.0, 0.3333, 0.385], ["C", 1.0, 0.5, 0.3729], ["C", 0.1667, 0.8333, 0.3729], ["C", 0.0, 0.0, 0.3729], ["C", 0.1667, 0.3333, 0.3729], ["C", 0.3333, 0.6667, 0.3729], ["C", 0.3333, 0.1667, 0.3729], ["C", 0.5, 0.5, 0.3729], ["C", 0.6667, 0.8333, 0.3729], ["C", 0.5, 1.0, 0.3729], ["C", 0.6667, 0.3333, 0.3729], ["C", 0.8333, 0.6667, 0.3729], ["C", 0.8333, 0.1667, 0.3729], ["Si", 1.0, 0.5, 0.3361], ["Si", 0.1667, 0.8333, 0.3361], ["Si", 0.0, 0.0, 0.3361], ["Si", 0.1667, 0.3333, 0.3361], ["Si", 0.3333, 0.6667, 0.3361], ["Si", 0.3333, 0.1667, 0.3361], ["Si", 0.5, 0.5, 0.3361], ["Si", 0.6667, 0.8333, 0.3361], ["Si", 0.5, 1.0, 0.3361], ["Si", 0.6667, 0.3333, 0.3361], ["Si", 0.8333, 0.6667, 0.3361], ["Si", 0.8333, 0.1667, 0.3361], ["C", 0.1667, 0.6667, 0.3239], ["C", 0.3333, 0.0, 0.3239], ["C", 0.1667, 0.1667, 0.3239], ["C", 0.3333, 0.5, 0.3239], ["C", 0.5, 0.8333, 0.3239], ["C", 0.5, 0.3333, 0.3239], ["C", 0.6667, 0.6667, 0.3239], ["C", 0.8333, 0.0, 0.3239], ["C", 0.6667, 0.1667, 0.3239], ["C", 0.8333, 0.5, 0.3239], ["C", 0.0, 0.8333, 0.3239], ["C", 0.0, 0.3333, 0.3239], ["H", 0.1667, 0.6667, 0.3032], ["H", 0.3333, 0.0, 0.3032], ["H", 0.1667, 0.1667, 0.3032], ["H", 0.3333, 0.5, 0.3032], ["H", 0.5, 0.8333, 0.3032], ["H", 0.5, 0.3333, 0.3032], ["H", 0.6667, 0.6667, 0.3032], ["H", 0.8333, 0.0, 0.3032], ["H", 0.6667, 0.1667, 0.3032], ["H", 0.8333, 0.5, 0.3032], ["H", 0.0, 0.8333, 0.3032], ["H", 0.0, 0.3333, 0.3032], ["Si", 0.0024, 0.501, 0.0087], ["Si", 0.1596, 0.8223, 0.9993], ["Si", 0.0012, 0.0004, 0.9982], ["Si", 0.166, 0.3322, 0.9982], ["Si", 0.3328, 0.6619, 0.9994], ["Si", 0.3349, 0.1686, 0.9982], ["Si", 0.5038, 0.5012, 0.999], ["Si", 0.6681, 0.8375, 0.9962], ["Si", 0.4946, 0.9973, 0.998], ["Si", 0.6691, 0.3379, 0.9994], ["Si", 0.8349, 0.6716, 0.0083], ["Si", 0.8275, 0.1669, 0.9981], ["C", 0.1694, 0.6657, 0.0137], ["C", 0.3277, 0.9961, 0.0108], ["C", 0.1668, 0.1671, 0.0112], ["C", 0.3341, 0.4971, 0.0116], ["C", 0.4999, 0.8325, 0.0108], ["C", 0.5022, 0.3346, 0.0118], ["C", 0.6673, 0.6703, 0.0119], ["C", 0.8338, 0.002, 0.0105], ["C", 0.6632, 0.1672, 0.0113], ["C", 0.835, 0.5028, 0.0137], ["C", 0.0018, 0.8358, 0.0129], ["C", 0.998, 0.3315, 0.0118], ["Si", 0.1687, 0.6675, 0.05], ["Si", 0.3323, 0.9994, 0.0477], ["Si", 0.1671, 0.1672, 0.0478], ["Si", 0.3337, 0.4985, 0.0481], ["Si", 0.5008, 0.8337, 0.0476], ["Si", 0.4992, 0.3322, 0.0482], ["Si", 0.666, 0.6681, 0.0492], ["Si", 0.8326, 0.0004, 0.0475], ["Si", 0.6645, 0.1654, 0.0479], ["Si", 0.8326, 0.4996, 0.0508], ["Si", 0.0012, 0.8354, 0.0496], ["Si", 0.0001, 0.3319, 0.0493], ["C", 0.1667, 0.5, 0.0609], ["C", 0.3333, 0.8333, 0.0609], ["C", 0.1667, 1.0, 0.0609], ["C", 0.3333, 0.3333, 0.0609], ["C", 0.5, 0.6667, 0.0609], ["C", 0.5, 0.1667, 0.0609], ["C", 0.6667, 0.5, 0.0609], ["C", 0.8333, 0.8333, 0.0609], ["C", 0.6667, 1.0, 0.0609], ["C", 0.8333, 0.3333, 0.0609], ["C", 0.0, 0.6667, 0.0609], ["C", 0.0, 0.1667, 0.0609], ["Si", 0.1667, 0.5, 0.0977], ["Si", 0.3333, 0.8333, 0.0977], ["Si", 0.1667, 1.0, 0.0977], ["Si", 0.3333, 0.3333, 0.0977], ["Si", 0.5, 0.6667, 0.0977], ["Si", 0.5, 0.1667, 0.0977], ["Si", 0.6667, 0.5, 0.0977], ["Si", 0.8333, 0.8333, 0.0977], ["Si", 0.6667, 1.0, 0.0977], ["Si", 0.8333, 0.3333, 0.0977], ["Si", 0.0, 0.6667, 0.0977], ["Si", 0.0, 0.1667, 0.0977], ["C", 0.1667, 0.6667, 0.1099], ["C", 0.3333, 0.0, 0.1099], ["C", 0.1667, 0.1667, 0.1099], ["C", 0.3333, 0.5, 0.1099], ["C", 0.5, 0.8333, 0.1099], ["C", 0.5, 0.3333, 0.1099], ["C", 0.6667, 0.6667, 0.1099], ["C", 0.8333, 0.0, 0.1099], ["C", 0.6667, 0.1667, 0.1099], ["C", 0.8333, 0.5, 0.1099], ["C", 0.0, 0.8333, 0.1099], ["C", 0.0, 0.3333, 0.1099], ["Si", 0.1667, 0.6667, 0.1465], ["Si", 0.3333, 0.0, 0.1465], ["Si", 0.1667, 0.1667, 0.1465], ["Si", 0.3333, 0.5, 0.1465], ["Si", 0.5, 0.8333, 0.1465], ["Si", 0.5, 0.3333, 0.1465], ["Si", 0.6667, 0.6667, 0.1465], ["Si", 0.8333, 0.0, 0.1465], ["Si", 0.6667, 0.1667, 0.1465], ["Si", 0.8333, 0.5, 0.1465], ["Si", 0.0, 0.8333, 0.1465], ["Si", 0.0, 0.3333, 0.1465], ["C", 1.0, 0.5, 0.1586], ["C", 0.1667, 0.8333, 0.1586], ["C", 0.0, 0.0, 0.1586], ["C", 0.1667, 0.3333, 0.1586], ["C", 0.3333, 0.6667, 0.1586], ["C", 0.3333, 0.1667, 0.1586], ["C", 0.5, 0.5, 0.1586], ["C", 0.6667, 0.8333, 0.1586], ["C", 0.5, 1.0, 0.1586], ["C", 0.6667, 0.3333, 0.1586], ["C", 0.8333, 0.6667, 0.1586], ["C", 0.8333, 0.1667, 0.1586], ["Si", 1.0, 0.5, 0.1953], ["Si", 0.1667, 0.8333, 0.1953], ["Si", 0.0, 0.0, 0.1953], ["Si", 0.1667, 0.3333, 0.1953], ["Si", 0.3333, 0.6667, 0.1953], ["Si", 0.3333, 0.1667, 0.1953], ["Si", 0.5, 0.5, 0.1953], ["Si", 0.6667, 0.8333, 0.1953], ["Si", 0.5, 1.0, 0.1953], ["Si", 0.6667, 0.3333, 0.1953], ["Si", 0.8333, 0.6667, 0.1953], ["Si", 0.8333, 0.1667, 0.1953], ["C", 0.1667, 0.6667, 0.2076], ["C", 0.3333, 0.0, 0.2076], ["C", 0.1667, 0.1667, 0.2076], ["C", 0.3333, 0.5, 0.2076], ["C", 0.5, 0.8333, 0.2076], ["C", 0.5, 0.3333, 0.2076], ["C", 0.6667, 0.6667, 0.2076], ["C", 0.8333, 0.0, 0.2076], ["C", 0.6667, 0.1667, 0.2076], ["C", 0.8333, 0.5, 0.2076], ["C", 0.0, 0.8333, 0.2076], ["C", 0.0, 0.3333, 0.2076], ["H", 0.1667, 0.6667, 0.2283], ["H", 0.3333, 0.0, 0.2283], ["H", 0.1667, 0.1667, 0.2283], ["H", 0.3333, 0.5, 0.2283], ["H", 0.5, 0.8333, 0.2283], ["H", 0.5, 0.3333, 0.2283], ["H", 0.6667, 0.6667, 0.2283], ["H", 0.8333, 0.0, 0.2283], ["H", 0.6667, 0.1667, 0.2283], ["H", 0.8333, 0.5, 0.2283], ["H", 0.0, 0.8333, 0.2283], ["H", 0.0, 0.3333, 0.2283], ["Sr", 0.6397, 0.194, 0.9391], ["O", 0.5287, 0.5193, 0.9682], ["O", 0.3077, 0.1746, 0.6287], ["O", 0.6578, 0.8219, 0.5642], ["Sr", 0.3626, 0.3563, 0.8171], ["O", 0.9667, 0.6326, 0.9157], ["Sr", 0.7444, 0.5798, 0.9418], ["Sr", 0.1906, 0.9306, 0.6425], ["O", 0.9463, 0.7667, 0.6181], ["O", 0.3828, 0.9095, 0.617], ["Sr", 0.8302, 0.4364, 0.8873], ["O", 0.4801, 0.9942, 0.563], ["O", 0.9069, 0.0596, 0.6113], ["Sr", 0.0759, 0.5172, 0.9444], ["Sr", 0.3913, 0.5814, 0.7068], ["O", 0.346, 0.3398, 0.72], ["O", 0.0474, 0.7575, 0.7919], ["Sr", 0.8215, 0.5167, 0.5957], ["O", 0.6327, 0.6376, 0.8187], ["O", 0.3626, 0.9544, 0.9077], ["O", 0.0534, 0.4789, 0.7357], ["Sr", 0.7853, 0.857, 0.7123], ["O", 0.2607, 0.1685, 0.7798], ["O", 0.3173, 0.52, 0.7832], ["Sr", 0.1757, 0.3178, 0.7548], ["O", 0.8889, 0.3621, 0.6258], ["O", 0.6712, 0.3302, 0.5647], ["O", 0.1825, 0.3437, 0.5633], ["Sr", 0.1568, 0.5738, 0.8172], ["O", 0.235, 0.968, 0.6877], ["Sr", 0.3869, 0.1722, 0.8861], ["O", 0.2871, 0.6907, 0.6792], ["O", 0.4873, 0.9955, 0.9667], ["O", 0.3308, 0.9494, 0.7454], ["O", 0.3386, 0.6738, 0.5632], ["Lu", 0.4594, 0.6168, 0.5885], ["O", 0.0246, 0.2603, 0.673], ["O", 0.6028, 0.3729, 0.9111], ["O", 0.8394, 0.6858, 0.5635], ["Sr", 0.8919, 0.2594, 0.7131], ["Sr", 0.1497, 0.136, 0.6935], ["Sr", 0.7193, 0.3131, 0.6582], ["Sr", 0.4787, 0.7932, 0.6465], ["O", 0.3538, 0.1628, 0.841], ["Sr", 0.2892, 0.9864, 0.8095], ["Sr", 0.0896, 0.7126, 0.7017], ["O", 0.3063, 0.6449, 0.9688], ["O", 0.371, 0.8079, 0.8134], ["Lu", 0.7866, 0.6814, 0.6513], ["O", 0.9017, 0.9117, 0.6686], ["O", 0.9036, 0.7268, 0.7307], ["O", 0.5017, 0.4903, 0.5643], ["Sr", 0.0972, 0.9415, 0.755], ["O", 0.3152, 0.1365, 0.5635], ["O", 0.6471, 0.2499, 0.708], ["O", 0.6673, 0.0358, 0.6638], ["O", 0.8187, 0.1535, 0.5628], ["Sr", 0.1609, 0.1683, 0.593], ["O", 0.6551, 0.4514, 0.7607], ["Sr", 0.1986, 0.9702, 0.9409], ["O", 0.6497, 0.4593, 0.632], ["Sr", 0.4561, 0.8018, 0.9381], ["Sr", 0.9928, 0.3336, 0.5878], ["O", 0.0001, 0.9886, 0.5631], ["Sr", 0.1102, 0.4883, 0.6501], ["O", 0.5992, 0.6215, 0.6788], ["Sr", 0.486, 0.1889, 0.5955], ["Sr", 0.425, 0.4132, 0.6465], ["O", 0.0153, 0.5358, 0.5642], ["Sr", 0.6863, 0.4971, 0.7108], ["O", 0.2761, 0.4892, 0.8449], ["Lu", 0.8724, 0.0743, 0.6513], ["Sr", 0.9639, 0.1314, 0.9379], ["Sr", 0.3508, 0.3705, 0.9395], ["Sr", 0.9121, 0.5606, 0.7607], ["O", 0.6673, 0.8328, 0.965], ["O", 0.3435, 0.1795, 0.9669], ["O", 0.1485, 0.3291, 0.9669], ["Sr", 0.1777, 0.7284, 0.888], ["O", 0.3134, 0.5232, 0.6214], ["Sr", 0.4897, 0.7144, 0.8396], ["O", 0.1232, 0.7748, 0.9694], ["O", 0.9209, 0.3015, 0.9094], ["Sr", 0.4586, 0.9903, 0.7012], ["Lu", 0.8427, 0.8446, 0.5912], ["Sr", 0.3632, 0.7636, 0.7653], ["O", 0.7083, 0.3805, 0.9691], ["O", 0.549, 0.7594, 0.7373], ["Sr", 0.5772, 0.6164, 0.7727], ["O", 0.0078, 0.9844, 0.9673], ["O", 0.1892, 0.1883, 0.9088], ["Sr", 0.6509, 0.9975, 0.5933], ["O", 0.2629, 0.5851, 0.9105], ["O", 0.9924, 0.5836, 0.8509], ["O", 0.8275, 0.1837, 0.9671], ["Sr", 0.2368, 0.8101, 0.5799], ["Sr", 0.4563, 0.224, 0.7468], ["Sr", 0.8711, 0.6762, 0.8255], ["O", 0.8752, 0.5733, 0.6747], ["O", 0.6392, 0.7547, 0.6155], ["O", 0.9841, 0.0914, 0.7299], ["Sr", 0.1481, 0.3674, 0.8847]]}, "definitions": "The barrier for holes is the channel's valence edge less the insulator's, and that for electrons is the insulator's conduction edge less the channel's. By our own rule, the glass's valence edge passes over one filled level for every 20 anions, which in oxides usually puts it 0.2 to 0.7 eV under the highest, and with nitrogen can put it further. Its conduction edge passes over up to as many empty levels that are spread over fewer than ten atoms.", "run_times": ["r²SCAN and HSE06 on the channel's crystal (8 atoms): 8 s on 16 vCPUs (Intel Xeon).", "melt, quench and vibrations of the glass with PET-MAD, 6 runs (90 atoms): 527 to 1,215 s each on 4 vCPUs (Intel Xeon).", "r²SCAN relaxation of the glass in the DFT code, 6 runs (90 atoms): 305 to 1,094 s each on 16 vCPUs (Intel Xeon).", "levels of the glass in the DFT code, once with HSE06 and twice with dielectric-dependent PBE0, 6 runs (90 atoms): 444 to 927 s each on 16 vCPUs (Intel Xeon).", "melt and quench of the insulator on the channel with PET-MAD, 10 runs (270 atoms): 503 to 1,944 s each on 16 vCPUs (AMD EPYC, Intel Xeon).", "r²SCAN relaxation of the stack in the DFT code, 10 runs (366 atoms): 303 to 903 s each on 16 vCPUs (Intel Xeon)."]}